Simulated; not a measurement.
{"formula": "SnTe", "space_group": "Fm-3m", "property": "the band gap as a Kohn–Sham gap plus an explicit derivative discontinuity", "method": {"name": "the GLLB-SC potential, starting from the crystal as relaxed in r²SCAN+rVV10", "program": "GPAW 26.7.0", "run_in": "GLLB-SC", "in_general": "Kuisma and colleagues' potential (2010) models exact exchange, and jumps when an electron is added. It runs self-consistently on the ground state's structure, in any antiferromagnetic order, without spin–orbit coupling. Against measured gaps (Tran and Blaha's list, 2017), at measured cells, ours err by 0.35 eV without bias for 29 common s–p semiconductors. They average 0.8 eV too high for 19 wide-gap insulators, and 0.9 too low for four copper(I) compounds. GPAW gives the levels and the discontinuity, and our own scripts find the band edges. Any check in JDFTx uses pseudopotentials from an atomic solver of our own, since it can't read GPAW's files."}, "structure": {"cell": {"a": 6.33}, "sites": [["Sn", "4a", 0, 0, 0], ["Te", "4b", 0.5, 0.5, 0.5]], "relaxed_in": "r²SCAN+rVV10", "starting_structure": "a measured one from the Crystallography Open Database"}, "values": {"band_gap_in_GLLB-SC_in_eV": 0.08, "excess_of_the_least_direct_gap_over_the_band_gap_in_GLLB-SC_in_eV": 0}, "notes_on_the_results": {"notes": ["Band gap in GLLB-SC, by GPAW, on the structure that r²SCAN+rVV10 gave: 0.08 eV, direct, at L.", "The Kohn–Sham levels lie 0.05 eV apart, and the derivative discontinuity raises the empty ones by 0.02 eV.", "Band gap in r²SCAN+rVV10 itself, by our DFT code in the ground state: none, or under 0.05 eV, as the valence and conduction bands touch or nearly do. Both edges are at L. The bands cross or nearly do, for instance at L."]}, "run_times": {"this_calculation": ["GPAW, GLLB-SC ground state and band-edge search (2 atoms, 7×7×7 k-mesh): 40 s on 16 vCPUs (AMD EPYC)."]}}